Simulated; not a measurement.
{"formula": "Cu2Cr3HfSe8", "space_group": "R-3m", "property": "band gap", "method": {"name": "HSE06, without phonons or spin–orbit coupling", "program": "dft", "known_error": "In our tests HSE06 left no gap in two magnets that are measured to have one of about 1 eV or more."}, "notes": ["The calculation keeps the crystal's symmetry, so it could miss a gap that needs orbitals or charges to order, or atoms to pair.", "The remaining notes are on the crystal's structure and ground state.", "Without a U, r²SCAN can turn an insulating sulfide or selenide with moments into a metal, as r²SCAN did GaV₄S₈ in our tests, though most such metals had no gap in HSE06 either.", "r²SCAN can give a metal moments that are too large, or that the real one lacks, and can choose the wrong order."], "caution": "The crystal's structure or ground state is in some doubt; see the notes after the results.", "structure": {"cell": {"a": 7.492, "c": 18.017}, "sites": [["Cu", "6c", 0, 0, 0.3733], ["Cr", "9d", 0.5, 0, 0.5], ["Hf", "3a", 0, 0, 0], ["Se", "6c", 0, 0, 0.2415], ["Se", "18h", 0.1622, 0.8378, 0.0889]], "relaxed_in": "r²SCAN", "starting_structure": "a guess, made by putting other elements into another crystal's structure, and relaxing or resizing it with learned potentials"}, "values": {"band_gap_eV": 0.0}, "ground_state": {"method": "r²SCAN", "program": "dft", "energy_above_hull_meV_per_atom": 6, "band_gap_eV": 0.0, "band_gap_with_spin_orbit_eV": 0.0, "magnetic_order": "ferromagnetic", "kind_of_order_is_decided_in_this_method": false}, "notes_on_the_results": {"notes": ["Neither spin has a gap at the Fermi level in HSE06.", "The remaining notes are on the crystal's structure and ground state.", "The magnetic order is undecided, since the lowest states are too close to rank with confidence."]}, "run_times": {"this_property": ["HSE06 single point with band energies (14 atoms, 4×4×4 k-mesh, bands at 5 k-points, spin-polarised): 8.7 min on 16 vCPUs (AMD EPYC).", "HSE06 single point with band energies (14 atoms, 4×4×4 k-mesh, bands at 5 k-points, spin-polarised): 4.8 min on 32 vCPUs (AMD EPYC).", "PBEsol+U single point, 6 runs (14 atoms, 2×2×2 k-mesh, spin-polarised): 11 to 15 s each on 4 vCPUs (AMD EPYC), summing to 82 s.", "PBEsol+U search for the lowest filling of the orbitals (14 atoms, 2×2×2 k-mesh, spin-polarised, light settings): 11 s on 4 vCPUs (AMD EPYC).", "Together these used 5.0 vCPU-hours."]}}